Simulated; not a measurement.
{"formula": "Sc6InGa", "space_group": "P4/mmm", "property": "electric field gradients and quadrupole couplings", "method": {"name": "r²SCAN", "program": "dft", "known_error": "In our tests on 74 crystals, none a known magnet or with a U, 83 quadrupole couplings lay typically 10% from the measured ones, but small ones can be far off, and in four salts with nearly degenerate d orbitals Fe's Mössbauer splittings were mostly 1.6 to 3 times too large."}, "notes": ["The gradients are for atoms at rest. Vzz is the tensor's principal value of largest size. A coupling is the size of eQVzz/h, for the isotope's tabulated quadrupole moment Q (Stone, IAEA, INDC(NDS)-0833, 2021). A site's number counts its element's sites in the structure's order.", "Spin–orbit coupling is left out, which can move the gradients at and beside In. In our tests it moved some heavy elements' by next to nothing, and Bi's in Bi₂Se₃ by over half.", "The gradients are those of the magnetic state, whose order, uneven filling of the orbitals or slight distortion can give a site a gradient or an asymmetry that the structure's symmetry forbids. Where it makes a site's atoms differ, the largest is given. An NQR line leaves out the hyperfine field of that order, which would split it.", "The remaining notes are on the crystal's structure and ground state.", "r²SCAN can give a metal moments that are too large, or that the real one lacks, and can choose the wrong order."], "caution": "Some of these results are doubtful; see the notes after them.", "structure": {"cell": {"a": 4.459, "c": 8.911}, "sites": [["Sc", "1a", 0, 0, 0], ["Sc", "1b", 0, 0, 0.5], ["Sc", "4i", 0, 0.5, 0.2574], ["In", "1c", 0.5, 0.5, 0], ["Ga", "1d", 0.5, 0.5, 0.5]], "relaxed_in": "r²SCAN", "starting_structure": "a calculated one from the Alexandria database"}, "values": {"sites": {"Sc1": {"Vzz_1e21_V_per_m2": -1.19, "asymmetry": 0.0, "isotope": "45Sc", "quadrupole_coupling_size_MHz": 6.33, "highest_NQR_line_MHz": 1.36}, "Sc2": {"Vzz_1e21_V_per_m2": -1.87, "asymmetry": 0.0, "isotope": "45Sc", "quadrupole_coupling_size_MHz": 9.95, "highest_NQR_line_MHz": 2.13}, "Sc3": {"Vzz_1e21_V_per_m2": -1.5, "asymmetry": 0.01, "isotope": "45Sc", "quadrupole_coupling_size_MHz": 7.98, "highest_NQR_line_MHz": 1.71}, "In": {"Vzz_1e21_V_per_m2": 0.6, "asymmetry": 0.0, "isotope": "115In", "quadrupole_coupling_size_MHz": 11.2, "highest_NQR_line_MHz": 1.87}, "Ga": {"Vzz_1e21_V_per_m2": -0.48, "asymmetry": 0.0, "Vzz_axis": "along c", "isotope": "69Ga", "quadrupole_coupling_size_MHz": 1.98, "highest_NQR_line_MHz": 0.99}}}, "ground_state": {"method": "r²SCAN", "program": "dft", "energy_above_hull_meV_per_atom": 39, "magnetic_order": "ferromagnetic"}, "notes_on_the_results": {"notes": ["By Löwdin's projections, Ga's p orbital along the axis of Vzz holds 1.01 electrons, and the two across it 1.00 each on average. These counts move charge from anions to cations, so they compare only between sites with like neighbours, and to about 0.03 electron. In our tests an imbalance of under 0.2 electron followed the gradient poorly.", "At Sc1, Sc2, Sc3 and In, a coarser mesh of k-points may change the gradient by up to a quarter, or by 0.04 × 10²¹ V/m² where it is small."]}, "run_times": {"this_property": ["r²SCAN single point with electric field gradients, 2 runs (8 atoms, spin-polarised): 18 s (980 k-points) and 49 s (2,250 k-points) on 16 vCPUs (AMD EPYC).", "r²SCAN single point (8 atoms, 512 k-points, spin-polarised): 65 s on 4 vCPUs (AMD EPYC).", "Together these used 22 vCPU-minutes."]}}